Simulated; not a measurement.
{"formula": "Ca(OH)2", "space_group": "P-3m1", "property": "the optical frequencies, with the atoms that move in each", "method": {"name": "lattice dynamics at Γ, starting from the crystal as relaxed in r²SCAN", "program": "our DFT code", "run_in": "r²SCAN", "as_run": ["Our DFT code calculated the vibrations at Γ by perturbation theory in r²SCAN, for the relaxed crystal."], "in_general": "The harmonic frequencies at the zone centre of the primitive cell are calculated in the ground state's own method and magnetic order, for a metal or an insulator. They leave out the longitudinal shift, anharmonicity and the rest of the zone, so they can't show that a crystal is stable. Against 15 or more crystals' measurements, r²SCAN's and HSE06's highest frequency was typically 2 or 3% off, more if soft. Our DFT code gives the force constants, or VASP the forces on displaced atoms, from which our own scripts take them. The scripts impose the crystal's symmetry and the acoustic sum rule, and find the modes."}, "notes": ["Our DFT code calculated the vibrations at Γ by perturbation theory in r²SCAN, for the relaxed crystal."], "values": {"lowest_optical_vibration_at_Γ_in_cm⁻¹": 254, "highest_vibration_at_Γ_without_the_longitudinal_shift_in_cm⁻¹": 3804}, "structure": {"cell": {"a": 3.584, "c": 4.838}, "sites": [["Ca", "1a", 0, 0, 0], ["O", "2d", "1/3", "2/3", 0.2363], ["H", "2d", "1/3", "2/3", 0.4352]], "relaxed_in": "r²SCAN", "starting_structure": "a measured one from the Crystallography Open Database"}, "notes_on_the_results": {"notes": ["Optical vibrations at Γ in cm⁻¹, each with the element that has the largest share of its kinetic energy: 254 (×2, 99% O), 283 (×2, 56% O), 349 (×2, 93% H), 350 (51% O), 370 (94% O), 704 (×2, 99% H), 3785 (94% H), 3804 (94% H). In a polar crystal these are the transverse frequencies.", "Each element's frequency in cm⁻¹, if one of its atoms moved in every primitive cell, all in step, with the other atoms held, as a root mean square over sites and directions: Ca 213, O 590 and H 2174. That leaves out the forces between an atom and its own copies, the nearest 3.6 Å away, so an atom that moved alone could be far faster. The root mean square of all the frequencies at Γ, with the three acoustic ones as zero, is 1428 cm⁻¹."]}, "run_times": {"this_calculation": ["Our DFT code, r²SCAN DFPT Γ-point phonons with their ground state (5 atoms, 240 k-points): 18 s on 4 vCPUs (Intel Xeon)."]}}